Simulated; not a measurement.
{"formula": "Ag2GaAlS4", "space_group": "I-4", "property": "point defect", "of": {"defect": "Al vacancy"}, "method": {"name": "r²SCAN supercell at one k-point, searched from several starting structures in PBEsol, corrected for its size, and set against HSE06's band edges", "program": "VASP 6.6.1, with our DFT code for the band edges and the permittivity, and pydefect 0.10.1 for the correction", "known_error": "This sort of defect wasn't checked systematically, but donors' levels deeper than 0.1 eV were 0.4 eV from measured ones on average, and anion vacancies' 0.6 eV; formation energies were 0.5 eV off for Schottky and Frenkel pairs, nearly all in halides, and a like calculation of neutral oxygen vacancies was 0.8 eV off."}, "notes": ["Charges from +3 to −3 were calculated, in a supercell of 48 atoms whose images lie 10.5 Å apart. There, at one mean-value k-point, away from Γ, VASP relaxed 39 defect structures with PBEsol, and then, with r²SCAN, the best at each charge that the defect held. A relaxation stops, often at its first step in the second functional, once it is predicted to gain under 4 meV more in the first or 8 meV in the second, and that gain is counted. One that runs out of steps may have up to 50 meV left. The size correction (after Kumagai and Oba) uses a static permittivity of 8.2 to 8.3 by axis.", "At a charge of −1 or above, the vacancy's holes can bond the anions around it in many ways. So further starting structures brought those anions together, or moved one towards the empty site. The most promising new structures, if any, were also relaxed in r²SCAN, and count where it finds them clearly lower. A still lower one isn't ruled out.", "The remaining notes are on the crystal's structure and ground state.", "r²SCAN puts Cu's and Ag's filled d levels too high, so such a compound's gap is typically 0.6 to 1.1 eV too narrow, and can close."], "values": {"host_band_gap_eV": 2.71, "stable_charges": null, "transition_levels": [{"charges": "+2/+1", "above_valence_band_eV": null, "below_conduction_band_eV": null}, {"charges": "+1/0", "above_valence_band_eV": null, "below_conduction_band_eV": null}, {"charges": "0/-1", "above_valence_band_eV": null, "below_conduction_band_eV": null}, {"charges": "-1/-2", "above_valence_band_eV": null, "below_conduction_band_eV": null}, {"charges": "-2/-3", "above_valence_band_eV": null, "below_conduction_band_eV": null}], "formation_energy_with_fermi_level_at_valence_band_top_eV": {"+2": null, "+1": 1.59, "0": null, "-1": null, "-2": null, "-3": 6.78}, "formation_energy_with_fermi_level_in_mid_gap_eV": null, "growth_for_these_energies": {"favours_the_defect": "most", "chemical_potentials_from_elements_at_0_K_eV": {"Al": -3.41}, "in_equilibrium_with": ["solid AgAlS₂ from the Materials Project", "solid AgS₂ (structure by analogy)"]}, "opposite_growth": {"chemical_potentials_from_elements_at_0_K_eV": {"Al": -1.69}, "in_equilibrium_with": ["elemental Ag", "solid AgAlS₂ from the Materials Project", "solid AgGaS₂ from the Materials Project", "solid GaS from the Materials Project"], "adds_to_formation_energy_eV": 1.72}, "unpaired_electrons": {"+2": 1, "+1": 0, "0": 1, "-1": 2, "-2": null, "-3": 0}}, "structure": {"cell": {"a": 5.745, "c": 10.36}, "sites": [["Ag", "2a", 0, 0, 0], ["Ag", "2c", 0, 0.5, 0.25], ["Ga", "2b", 0, 0, 0.5], ["Al", "2d", 0, 0.5, 0.75], ["S", "8g", 0.2078, 0.2514, 0.6262]], "relaxed_in": "r²SCAN", "starting_structure": "a calculated one from the Open Quantum Materials Database"}, "ground_state": {"method": "r²SCAN", "program": "our DFT code", "energy_above_hull_meV_per_atom": 1, "magnetic_order": "none"}, "notes_on_the_results": {"notes": ["Aligned by the mean electrostatic potential, HSE06's valence-band top lies 0.52 eV below r²SCAN's, and its conduction-band bottom 0.17 eV above r²SCAN's, whose gap is 2.02 eV with the supercell's settings. Unless it is said below, a deep level stays put while those edges move, so its depth changes by that edge's shift.", "At a charge of −3, its 4 nearest S (at first 2.26 Å away) move about 0.1 Å inwards. At a charge of −2, with one unpaired electron and 36% of the atoms' spin on two S, its 4 nearest S (at first 2.26 Å away) move about 0.1 Å inwards. At a charge of −1, with two unpaired electrons and 53% of the atoms' spin on four S and two Ag, its 4 nearest S (at first 2.26 Å away) move about 0.05 Å inwards. At a charge of 0, with one unpaired electron and 64% of the atoms' spin on two S and two Ag, its 4 nearest S (at first 2.26 Å away) move by 0.1 to 0.4 Å inwards, and two S have formed a bond of 2.12 Å. At a charge of +1, one S atom nearby moves 1.9 Å towards the site, and then has 2 S at 2.08 to 2.13 Å.", "At a charge of +3 it or the atoms near it can rearrange, but the best such structure that was found seems to miss being stable by 0.31 eV (which isn't settled) where it comes nearest: one S atom nearby moves 2.3 Å, into the empty site, and then has 3 S at 2.12 Å.", "These energies put the crystal 1 meV per atom above its competing phases of other formulas, which is within the functional's error, so it is taken as level with them, which narrows the chemical potentials' range or fixes them.", "This method gives each carrier all of its band edge's move from r²SCAN to HSE06, or none of it, though a carrier may really take a part. Carriers that several atoms near the defect share are given none, which may leave the calculated state too low at a charge of +3, +2, 0, −1 and −2. So the energy at a charge of +3, +2, 0, −1 or −2 turns on that, and isn't settled. That leaves the list of stable charges and the levels (+2/+1), (+1/0), (0/−1), (−1/−2) and (−2/−3) unsettled.", "These numbers aren't settled, and are only for information. The charges that came out stable are +2, +1, 0, −1, −2 and −3. With the Fermi level at the valence-band top, the formation energy came out at 1.66 eV at a charge of +3, 1.35 eV at +2, 2.43 eV at 0, 3.54 eV at −1 and 4.90 eV at −2.", "With the Fermi level near enough to the conduction-band bottom its energy is below zero, so it would form until it had pushed the Fermi level back.", "The size correction reaches 2.6 eV, so the energy at a charge of −3 is less sure. Its structure at a charge of +2 isn't described here, and may differ by bonds that are broken or made. Each charge's spin was chosen at a k-point that splits degenerate levels, and in PBEsol unless another came close there, so a higher one may be the true one. Only the nearest neighbours are listed, so longer bonds may be left out. HSE06 often makes so wide a gap too narrow, by a few tenths of an eV or, in the widest, by over 2 eV, so levels may lie further from one edge or both than is given, and one just inside the true gap may be missed. The edges' error also passes into the formation energies of charged states, and of those with a shallow or localised carrier.", "Separate calculations, on this crystal or similar ones, suggest that, at a charge of −2, the vacancy may have a lower structure than this search found, in which an atom of another element has left its own site for the empty one. So the values that this is estimated to change most aren't given, and others may be off by some tenths of an eV. The other values and notes are for the structures that were found, which may persist behind a barrier that wasn't calculated."]}, "run_times": {"this_property": ["Our DFT code, r²SCAN single point (8 atoms, 4×4×4 k-mesh): 5 s on 4 vCPUs (Intel Xeon 6975P-C).", "Our DFT code, HSE06 single point with band energies (8 atoms, 4×4×4 k-mesh, bands at 2 k-points): 46 s on 16 vCPUs (AMD EPYC).", "Our DFT code, r²SCAN single point with band energies (8 atoms, 5×5×5 k-mesh, bands at 4 k-points): 10 s on 4 vCPUs (AMD EPYC).", "Our DFT code, r²SCAN DFPT Γ-point phonons, permittivity and Born charges with their ground state (8 atoms, 5×5×5 k-mesh, further k-points of its own for the field's response): 37 s on 16 vCPUs (AMD EPYC).", "pydefect, finite-size charge corrections, 54 runs: 2 to 3 s each on 4 vCPUs, summing to 1.8 min.", "Its runs, timed or not, include those on the perfect crystal, and any on an element, but not those behind its hull of competing phases."]}}